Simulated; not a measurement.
{"formula": "ZrBi4", "space_group": "I-42m", "property": "optical response and colour of a metal", "method": {"name": "r²SCAN+rVV10", "program": "dft", "known_error": "In our tests on 21 metals, its reflectance near 633 nm missed the measured one by 4 percentage points in the median, but by 19 to 28 in copper, TiN and AuAl₂, and in an earlier test by 38 in VN."}, "notes": ["The spectrum is that of independent particles, without local fields or spin–orbit coupling. The free electrons' damping isn't calculated, but taken as 0.1 eV. The transitions between bands are smeared by 0.1 eV, and their lifetimes, which would smooth peaks and dips, are left out.", "A reflectance is a flat surface's at normal incidence, and the colour is that of its mirror reflection in daylight. They and ε are means over polarisations. The film is free-standing and has that mean ε, and the sunlight is AM1.5G. The sphere is far smaller than the wavelength, and a value for a range is a mean over photon energy.", "The lowest plasmon is taken as the first energy at which ε₁ rises through zero with an ε₂ under 2, or under 5 if that zero is sharp. The strongest peak of energy loss can lie far higher. Over 8 eV ε₁ often grazes zero, so the plasmon can be many eV wide, and another zero could have counted. Its energy hasn't been tested against measurement."], "structure": {"cell": {"a": 6.516, "c": 7.089}, "sites": [["Zr", "2a", 0, 0, 0], ["Bi", "8i", 0.1912, 0.1912, 0.3555]], "relaxed_in": "r²SCAN+rVV10", "starting_structure": "a calculated one from the Alexandria database"}, "values": {"unscreened_plasma_energy_of_free_electrons_eV": 3.88, "least_unscreened_plasma_energy_over_polarisations_eV": 3.69, "polarisation_of_plasmon_and_onset": "along c", "lowest_plasmon_eV": 15.13, "interband_onset_eV": null, "reflectance_percent": {"450 nm": 58, "550 nm": 59, "633 nm": 62, "650 nm": 62}, "permittivity_at_633_nm": {"ε1": -2.8, "ε2": 27}, "interband_ε2": {"0.5 eV": 57, "0.75 eV": 54, "1 eV": 41, "1.25 eV": 43, "1.5 eV": 36, "2 eV": 26, "3 eV": 17, "5 eV": 8.1}, "plasmonic_quality_−ε1/ε2_at_633_nm": 0.1, "colour_CIELAB": {"L*": 81, "a*": 2, "b*": 1, "C*": 2}, "sunlight_absorbed_by_an_opaque_piece_percent": 38, "daylight_through_a_10_nm_film_percent": 18, "width_of_hyperbolic_range_eV": 0.0, "absorption_of_a_small_sphere_in_water_um2_per_um3": {"400 to 700 nm": 12, "700 to 1350 nm": 3.8}, "mean_interband_ε2_from_800_to_2500_nm": 45}, "ground_state": {"method": "r²SCAN+rVV10", "program": "dft", "energy_above_hull_meV_per_atom": 116, "magnetic_order": "none"}, "notes_on_the_results": {"notes": ["The free electrons' plasma energy is 3.88 eV (3.7 across c and 4.2 along c). The plasmon is given for light polarised along c, where the crystal conducts best. That polarisation's ε₁ first rises through zero at 0.60 eV, but with an ε₂ of 43 that is too damped to count as a plasmon. The lowest zero that is sharp, or has little loss, is the plasmon at 15.13 eV.", "For light polarised along c, the ε₂ of the transitions between bands is already over 1 at 0.3 eV, the lowest energy that is looked at, so no onset is given. A clear window, in which it stays under 1 just above the plasmon, is looked for only where the plasmon lies under 5 eV.", "At 633 nm, by axis, ε is −7.8 + 23i across c and 7.4 + 35i along c. Depending on the polarisation, it reflects 63% across c and 60% along c, a contrast of 3 points.", "The absorption of a small sphere of it in water has no strong, clear peak between 0.5 and 5 eV, but rises to 60 μm² per μm³ by 5 eV. The sphere's plasmon needs ε₁ near −3.5 and a small ε₂.", "From 1.24 eV to 2.12 eV, ε₁ is negative for one polarisation and positive for another, and that is the widest of several such stretches. But to count as hyperbolic it has to be larger in size than ε₂ in both, and no such range is 0.05 eV wide. Within that stretch it comes nearest at 1.79 eV, where ε is −7.2 + 28i across c and 8.5 + 32i along c."]}, "run_times": {"this_property": ["r²SCAN+rVV10 single point with independent-particle optics (5 atoms, 384 k-points, 192-point k-mesh for the optics, 84 bands, k·p interpolation between the k-points): 61 s on 4 vCPUs (Intel Xeon)."]}}